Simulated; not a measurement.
{"layers_of": "Cl", "formula": "Cl", "series": "Only the coverage changes.", "face": "Rh(100)", "about": "Part of a network of reactions for the thermal atomic layer deposition of Rh on itself. The slab was cut from the crystal at rev-vdW-DF2's lattice (a = 3.811 Å), and is 7.6 Å thick, with its lowest 60% of atoms held. In rev-vdW-DF2 its surface energy is 14% above that of the lowest face that was tried, (111). In rev-vdW-DF2's tests of this slab with Cl, CO and an adatom, a finer k-mesh than the energies' moved an energy of adsorption by up to 0.01 eV (0.6%), a wider cell (where the site was the same) by 0.007 eV (0.4%), and more held layers by 0.02 eV (1.1%), where the percentages are of those energies' mean size.", "method": "Plane-wave PAW DFT in our DFT code. rev-vdW-DF2 made the structures and vibrations, from starts that learned potentials proposed, and r²SCAN+rVV10, optB88-vdW and RPBE are single points on those structures. optB88-vdW is close kin to rev-vdW-DF2, so their agreement shows little. RPBE has no dispersion, so it binds large fragments too weakly, to the slab and to each other. A star marks what is adsorbed. Energies are electronic, with no zero-point energy unless they say so. PET-MAD ran with D3 dispersion. The slab is Rh80, with its lowest 48 atoms held, in a cell of 1.16 nm² by 22.5 Å, with a dipole correction. Its k-mesh is 2×2 shifted for structures and 3×3 for energies, which are extrapolated from a Gaussian smearing of 0.2 eV. Each energy had a search for lower electronic states. rev-vdW-DF2's also tested for a magnet, and the other methods have spin only where it found one. Each layer is the lowest that was found with every copy whole and touching the slab, and with no atom of the slab over about 1.8 Å from its site. It has to repeat with the cell, so an order that doesn't fit is missed. Copies may not come within bonding distance, of about 1.25 single bonds, except by metal, Si or B atoms, or as bare P. Nothing here tests a layer against breaking up, or against a compound of the film.", "known_errors": ["Against 9 binding energies of H, O and small molecules on Ru, Rh and Ir, derived from measurements, the mean absolute error was 0.33 eV (29% of the mean size) in rev-vdW-DF2, 0.49 (43%) in r²SCAN+rVV10, 0.33 (29%) in optB88-vdW and 0.29 (25%) in RPBE. In rev-vdW-DF2, all of them were too strong. RPBE's error is mostly that of NH₃ and two alkanes, which it binds too weakly or not at all. In rev-vdW-DF2, 7 differences between them of over 0.2 eV (0.61 on average) were 25% off, and 100% had the right sign. So rev-vdW-DF2 missed our pass mark (0.2 eV and 25%, with differences under 50% off and 85% right in sign). Trends between faces are barely tested. No measured case had a halogen, a precursor or a large ligand, or was on Mo or a compound.", "Against the 7 densest layers seen in vacuum on Ru and Rh, the mean absolute error was 0.10 of a layer (17% of the mean size) in rev-vdW-DF2, 0.14 (23%) in r²SCAN+rVV10, 0.10 (17%) in optB88-vdW and 0.08 (14%) in RPBE. Ours end where one more molecule binds by under 30 kT, partly at assumed temperatures, and Cl's and Br's were 56% and 31% too dense in rev-vdW-DF2, though slow sticking may limit the measured ones. Against 2 measured falls of binding with coverage on Ru, the mean absolute error was 0.18 eV (41% of the mean size) in rev-vdW-DF2, 0.15 (34%) in r²SCAN+rVV10, 0.18 (40%) in optB88-vdW and 0.07 (16%) in RPBE. So rev-vdW-DF2 met our pass mark (20% in the layers, and 0.2 eV and 50% in the falls). No measured case was of a large ligand, or on Mo or a compound.", "For 42 random fragments and faces, a search twice as long from another seed differed by 0.010 eV a copy on average over 216 counts (4% of their mean change with coverage), and 0.24 at worst, where no atom of the slab had moved by over 0.8 Å. Where one had, it was 0.037 eV a copy on average over 69 counts (11% of their mean change with coverage), and 0.23 at worst.", "In 54 random cases with no spin in the narrower cells, VASP's r²SCAN+rVV10 gave the changes in a copy's mean energy with coverage within 0.011 eV of this program's on average (2.4% of their mean size), and 0.05 eV at worst."], "search": "At each count the learned potential PET-MAD began 64 to 96 relaxations, of ordered and random arrangements and of changes to the lowest. Another learned potential also ranked the lowest, with short anneals. DFT relaxed up to 4 of each count, and a lower one may exist.", "reaction": "½ Cl2(g) → Cl*", "how_to_read": "A further copy's energy is the mean for those added since the row before. Structures have z from the clean slab's highest atom. Only the last listed copy vibrates, with everything else still, and it needn't be a typical one.", "clean_face_in_rev-vdW-DF2": {"sides_Å": [[10.78, 0.0], [0.0, 10.78]], "repeats_of_its_smallest_cell": 16, "work_function_eV": 5.37, "highest_atoms_Å": "Rh 1.35 1.35 -1.82; Rh 1.35 4.04 -1.82; Rh 1.35 6.74 -1.82; Rh 1.35 9.43 -1.82; Rh 4.04 1.35 -1.82; Rh 4.04 4.04 -1.82; Rh 4.04 6.74 -1.82; Rh 4.04 9.43 -1.82; Rh 6.74 1.35 -1.82; Rh 6.74 4.04 -1.82; Rh 6.74 6.74 -1.82; Rh 6.74 9.43 -1.82; Rh 9.43 1.35 -1.82; Rh 9.43 4.04 -1.82; Rh 9.43 6.74 -1.82; Rh 9.43 9.43 -1.82; Rh 0.00 0.00 0.00; Rh 0.00 2.70 0.00; Rh 0.00 5.39 0.00; Rh 0.00 8.09 0.00; Rh 2.70 0.00 0.00; Rh 2.70 2.70 0.00; Rh 2.70 5.39 0.00; Rh 2.70 8.09 0.00; Rh 5.39 0.00 0.00; Rh 5.39 2.70 0.00; Rh 5.39 5.39 0.00; Rh 5.39 8.09 0.00; Rh 8.09 0.00 0.00; Rh 8.09 2.69 0.00; Rh 8.08 5.39 0.00; Rh 8.09 8.09 0.00"}, "layers": [{"copies": 1, "per_nm²": 0.9, "each_further_copy_eV": {"rev-vdW-DF2": -2.42, "r²SCAN+rVV10": -2.77, "optB88-vdW": -2.39, "RPBE": -1.86, "range": "0.91 eV, 39% of their mean size (0.38 eV without RPBE)", "signs": "agree"}, "in_rev-vdW-DF2": {"copies_by_their_bonds": {"Cl to 4 Rh": 1}, "bonds_to_the_slab_Å": {"Cl–Rh": "2.51 to 2.52"}, "mean_bader_charge_e": -0.39, "work_function_eV": 5.31, "largest_move_of_a_slab_atom_Å": 0.06, "the_last_copy's_wavenumbers_cm-1": "116 116 198", "structure_Å": "Cl 1.34 9.43 1.61"}}, {"copies": 4, "per_nm²": 3.4, "each_further_copy_eV": {"rev-vdW-DF2": -2.38, "r²SCAN+rVV10": -2.73, "optB88-vdW": -2.34, "RPBE": -1.82, "range": "0.91 eV, 39% of their mean size (0.39 eV without RPBE)", "signs": "agree"}, "mean_of_all_copies_eV": {"rev-vdW-DF2": -2.39, "r²SCAN+rVV10": -2.74, "optB88-vdW": -2.35, "RPBE": -1.83}, "in_rev-vdW-DF2": {"copies_by_their_bonds": {"Cl to 4 Rh": 4}, "bonds_to_the_slab_Å": {"Cl–Rh": "2.50 to 2.51"}, "to_the_nearest_other_copy_Å": "5.39", "mean_bader_charge_e": -0.39, "work_function_eV": 5.1, "largest_move_of_a_slab_atom_Å": 0.05, "the_last_copy's_wavenumbers_cm-1": "120 121 197", "structure_Å": "Cl 4.04 9.43 1.62; Cl 9.43 9.43 1.62; Cl 9.43 4.04 1.62; Cl 4.04 4.04 1.62"}}, {"copies": 6, "per_nm²": 5.2, "each_further_copy_eV": {"rev-vdW-DF2": -2.05, "r²SCAN+rVV10": -2.32, "optB88-vdW": -2.07, "RPBE": -1.57, "range": "0.75 eV, 37% of their mean size (0.27 eV without RPBE)", "signs": "agree"}, "mean_of_all_copies_eV": {"rev-vdW-DF2": -2.27, "r²SCAN+rVV10": -2.6, "optB88-vdW": -2.26, "RPBE": -1.74}, "in_rev-vdW-DF2": {"copies_by_their_bonds": {"Cl to 4 Rh": 4, "Cl to 2 Rh": 2}, "bonds_to_the_slab_Å": {"Cl–Rh": "2.36 to 2.60"}, "to_the_nearest_other_copy_Å": "3.94 to 4.02", "mean_bader_charge_e": -0.39, "work_function_eV": 5.3, "largest_move_of_a_slab_atom_Å": 0.08, "the_last_copy_is_bonded": "Cl to 2 Rh", "the_last_copy's_wavenumbers_cm-1": "62 168 249", "structure_Å": "Cl 6.74 6.61 1.64; Cl 1.35 6.61 1.64; Cl 1.35 2.69 1.98; Cl 4.04 9.60 1.66; Cl 9.43 9.60 1.66; Cl 6.74 2.69 1.98"}}, {"copies": 8, "per_nm²": 6.9, "each_further_copy_eV": {"rev-vdW-DF2": -1.84, "r²SCAN+rVV10": -1.98, "optB88-vdW": -1.92, "RPBE": -1.42, "range": "0.56 eV, 31% of their mean size (0.14 eV without RPBE)", "signs": "agree"}, "mean_of_all_copies_eV": {"rev-vdW-DF2": -2.17, "r²SCAN+rVV10": -2.45, "optB88-vdW": -2.17, "RPBE": -1.66}, "in_rev-vdW-DF2": {"copies_by_their_bonds": {"Cl to 2 Rh": 8}, "bonds_to_the_slab_Å": {"Cl–Rh": "2.36"}, "to_the_nearest_other_copy_Å": "3.81", "mean_bader_charge_e": -0.36, "work_function_eV": 5.82, "largest_move_of_a_slab_atom_Å": 0.05, "the_last_copy's_wavenumbers_cm-1": "71 173 254", "structure_Å": "Cl 0.00 6.74 1.95; Cl 5.39 1.35 1.95; Cl 2.70 4.04 1.95; Cl 9.43 2.69 1.95; Cl 8.09 9.43 1.95; Cl 4.04 8.08 1.95; Cl 1.35 10.77 1.95; Cl 6.74 5.38 1.95"}}, {"copies": 9, "per_nm²": 7.7, "each_further_copy_eV": {"rev-vdW-DF2": -1.14, "r²SCAN+rVV10": -1.44, "optB88-vdW": -1.07, "RPBE": -0.33, "range": "1.11 eV, 112% of their mean size (0.37 eV without RPBE)", "signs": "agree"}, "mean_of_all_copies_eV": {"rev-vdW-DF2": -2.05, "r²SCAN+rVV10": -2.33, "optB88-vdW": -2.05, "RPBE": -1.51}, "in_rev-vdW-DF2": {"copies_by_their_bonds": {"Cl to 2 Rh": 8, "Cl to 4 Rh": 1}, "bonds_to_the_slab_Å": {"Cl–Rh": "2.32 to 2.50"}, "to_the_nearest_other_copy_Å": "3.24 to 3.90", "mean_bader_charge_e": -0.36, "work_function_eV": 5.75, "largest_move_of_a_slab_atom_Å": 0.11, "the_last_copy_is_bonded": "Cl to 2 Rh", "the_last_copy's_wavenumbers_cm-1": "114 177 253", "structure_Å": "Cl 0.27 6.80 1.92; Cl 4.04 1.29 1.61; Cl 5.76 4.15 1.96; Cl 2.33 4.15 1.96; Cl 9.43 2.84 1.96; Cl 6.96 10.48 1.99; Cl 4.04 7.98 1.96; Cl 1.13 10.48 1.99; Cl 7.81 6.80 1.92"}}, {"copies": 10, "per_nm²": 8.6, "each_further_copy_eV": {"rev-vdW-DF2": -1.03, "r²SCAN+rVV10": -1.34, "optB88-vdW": -0.95, "RPBE": -0.2, "range": "1.14 eV, 130% of their mean size (0.39 eV without RPBE)", "signs": "agree"}, "mean_of_all_copies_eV": {"rev-vdW-DF2": -1.95, "r²SCAN+rVV10": -2.24, "optB88-vdW": -1.94, "RPBE": -1.38}, "in_rev-vdW-DF2": {"copies_by_their_bonds": {"Cl to 2 Rh": 8, "Cl to 4 Rh": 2}, "bonds_to_the_slab_Å": {"Cl–Rh": "2.37 to 2.47"}, "to_the_nearest_other_copy_Å": "3.12 to 3.39", "mean_bader_charge_e": -0.35, "work_function_eV": 5.67, "largest_move_of_a_slab_atom_Å": 0.09, "the_last_copy_is_bonded": "Cl to 4 Rh", "the_last_copy's_wavenumbers_cm-1": "174 186 194", "structure_Å": "Cl 1.35 2.91 1.94; Cl 1.35 6.74 1.61; Cl 5.04 1.35 1.93; Cl 4.09 8.65 1.98; Cl 9.39 4.82 1.97; Cl 8.44 1.35 1.93; Cl 1.35 10.57 1.94; Cl 9.39 8.66 1.98; Cl 4.09 4.82 1.97; Cl 6.74 6.74 1.60"}}, {"copies": 12, "per_nm²": 10.3, "each_further_copy_eV": {"rev-vdW-DF2": -1.0, "r²SCAN+rVV10": -1.26, "optB88-vdW": -0.94, "RPBE": -0.18, "range": "1.08 eV, 128% of their mean size (0.32 eV without RPBE)", "signs": "agree"}, "mean_of_all_copies_eV": {"rev-vdW-DF2": -1.79, "r²SCAN+rVV10": -2.07, "optB88-vdW": -1.77, "RPBE": -1.18}, "in_rev-vdW-DF2": {"copies_by_their_bonds": {"Cl to 2 Rh": 8, "Cl to 4 Rh": 4}, "bonds_to_the_slab_Å": {"Cl–Rh": "2.40 to 2.45"}, "to_the_nearest_other_copy_Å": "3.25", "mean_bader_charge_e": -0.34, "work_function_eV": 5.65, "largest_move_of_a_slab_atom_Å": 0.06, "the_last_copy_is_bonded": "Cl to 4 Rh", "the_last_copy's_wavenumbers_cm-1": "187 199 205", "structure_Å": "Cl 9.43 5.80 2.00; Cl 1.35 7.67 2.00; Cl 4.04 9.43 1.58; Cl 6.74 0.41 2.00; Cl 1.35 4.04 1.58; Cl 4.04 5.80 2.00; Cl 6.74 7.67 2.00; Cl 9.43 2.28 2.00; Cl 9.43 9.43 1.58; Cl 1.35 0.41 2.00; Cl 4.04 2.28 2.00; Cl 6.74 4.04 1.58"}}, {"copies": 13, "per_nm²": 11.2, "each_further_copy_eV": {"rev-vdW-DF2": 1.6, "r²SCAN+rVV10": 1.78, "optB88-vdW": 1.65, "RPBE": 2.44, "range": "0.84 eV, 45% of their mean size (0.18 eV without RPBE)", "signs": "agree"}, "mean_of_all_copies_eV": {"rev-vdW-DF2": -1.53, "r²SCAN+rVV10": -1.78, "optB88-vdW": -1.51, "RPBE": -0.9}, "in_rev-vdW-DF2": {"copies_by_their_bonds": {"Cl to 2 Rh": 10, "Cl to 4 Rh": 3}, "bonds_to_the_slab_Å": {"Cl–Rh": "2.34 to 2.47"}, "to_the_nearest_other_copy_Å": "2.58 to 3.15", "mean_bader_charge_e": -0.31, "work_function_eV": 5.56, "largest_move_of_a_slab_atom_Å": 0.14, "the_last_copy_is_bonded": "Cl to 2 Rh", "the_last_copy's_wavenumbers_cm-1": "191 231 257", "structure_Å": "Cl 9.43 4.04 1.54; Cl 9.43 7.72 2.00; Cl 6.90 2.25 2.04; Cl 4.04 8.01 2.02; Cl 6.80 9.43 1.58; Cl 4.04 2.75 2.01; Cl 1.19 5.84 2.04; Cl 4.04 0.07 2.02; Cl 9.43 0.37 1.99; Cl 1.19 2.25 2.04; Cl 1.29 9.43 1.58; Cl 6.90 5.84 2.04; Cl 4.04 5.33 2.01"}}, {"copies": 14, "per_nm²": 12.0, "each_further_copy_eV": {"rev-vdW-DF2": 1.56, "r²SCAN+rVV10": 1.83, "optB88-vdW": 1.52, "RPBE": 2.27, "range": "0.75 eV, 42% of their mean size (0.31 eV without RPBE)", "signs": "agree"}, "mean_of_all_copies_eV": {"rev-vdW-DF2": -1.31, "r²SCAN+rVV10": -1.52, "optB88-vdW": -1.29, "RPBE": -0.68}, "in_rev-vdW-DF2": {"copies_by_their_bonds": {"Cl to 2 Rh": 11, "Cl to 1 Rh": 2, "Cl to 4 Rh": 1}, "bonds_to_the_slab_Å": {"Cl–Rh": "2.28 to 2.46"}, "to_the_nearest_other_copy_Å": "2.76 to 3.39", "mean_bader_charge_e": -0.28, "work_function_eV": 5.69, "largest_move_of_a_slab_atom_Å": 0.14, "the_last_copy_is_bonded": "Cl to 2 Rh", "the_last_copy's_wavenumbers_cm-1": "180 198 216", "structure_Å": "Cl 2.67 1.35 2.01; Cl 1.30 6.74 1.49; Cl 5.81 9.24 1.95; Cl 10.50 9.16 2.01; Cl 4.49 6.74 1.82; Cl 5.48 1.35 2.02; Cl 10.67 1.35 1.98; Cl 2.79 4.15 2.07; Cl 8.13 10.68 2.36; Cl 10.50 4.31 2.01; Cl 5.82 4.24 1.95; Cl 8.13 6.74 1.93; Cl 8.13 2.79 2.36; Cl 2.79 9.33 2.07"}}, {"copies": 16, "per_nm²": 13.8, "each_further_copy_eV": {"rev-vdW-DF2": 0.43, "r²SCAN+rVV10": 0.66, "optB88-vdW": 0.43, "RPBE": 1.2, "range": "0.77 eV, 113% of their mean size (0.23 eV without RPBE)", "signs": "agree"}, "mean_of_all_copies_eV": {"rev-vdW-DF2": -1.09, "r²SCAN+rVV10": -1.25, "optB88-vdW": -1.08, "RPBE": -0.44}, "in_rev-vdW-DF2": {"copies_by_their_bonds": {"Cl to 1 Rh": 8, "Cl to 2 Rh": 8}, "bonds_to_the_slab_Å": {"Cl–Rh": "2.27 to 2.35"}, "to_the_nearest_other_copy_Å": "2.69 to 2.70", "mean_bader_charge_e": -0.22, "work_function_eV": 5.7, "largest_move_of_a_slab_atom_Å": 0.07, "the_last_copy_is_bonded": "Cl to 1 Rh", "the_last_copy's_wavenumbers_cm-1": "199 206 237", "structure_Å": "Cl 2.70 2.70 2.33; Cl 2.70 8.08 2.33; Cl 0.00 9.43 1.97; Cl 5.39 9.43 1.97; Cl 0.00 1.35 1.97; Cl 5.39 1.35 1.97; Cl 0.00 6.74 1.97; Cl 5.39 6.74 1.97; Cl 0.00 4.04 1.97; Cl 5.39 4.04 1.97; Cl 8.09 10.78 2.33; Cl 2.70 5.39 2.33; Cl 8.09 2.69 2.33; Cl 8.09 8.08 2.33; Cl 8.09 5.39 2.33; Cl 2.70 10.78 2.33"}}], "denser_layers": "The search stopped once further copies bound over 3.5 eV more weakly than a lone one on PET-MAD. The last rows may lie past any real saturation.", "unevenness": "In rev-vdW-DF2 these counts lie above patches of a thinner and a denser layer: 13 (0.59 eV a cell), 14 (1.15 eV a cell). Either the copies gather into islands, or the cell or the search missed a lower arrangement.", "lower_structures": ["In rev-vdW-DF2, with 14 in the cell, a start in which a copy rose out of contact with the slab ended 1.31 eV a cell lower, so that layer is at best metastable."], "whether_the_methods_agree_on_further_copies": {"margin_eV": 0.05, "on_each_member's_sign": {"agree": 10, "disagree": 0}, "on_each_pair's_order": {"agree": 42, "disagree": 0, "too_close_to_tell": 3}}, "run_times": ["a search for a fragment's layers with the learned potential PET-MAD (96 atoms): 2,875 s on 16 vCPUs (Intel Xeon).", "anneals by molecular dynamics, and relaxations with a learned potential, and not DFT, 10 runs (81 to 96 atoms): 86 to 145 s each on one shared H100.", "relaxations with a learned potential, and not DFT, 10 runs (81 to 96 atoms): 1 to 3 s each on one shared H100.", "rev-vdW-DF2 relaxation of a slab in our DFT code, 38 runs (80 to 96 atoms): 45 to 285 s each on 16 vCPUs (AMD EPYC, Intel Xeon).", "rev-vdW-DF2 single point on a slab in our DFT code, with a search for lower electronic states, 12 runs (80 to 96 atoms): 26 to 1,322 s each on 16 vCPUs (AMD EPYC, Intel Xeon).", "r²SCAN+rVV10 single point on a slab in our DFT code, with a search for lower electronic states, 11 runs (80 to 96 atoms): 210 to 341 s each on 16 vCPUs (AMD EPYC, Intel Xeon).", "optB88-vdW single point on a slab in our DFT code, with a search for lower electronic states, 11 runs (80 to 96 atoms): 53 to 193 s each on 16 vCPUs (AMD EPYC, Intel Xeon).", "RPBE single point on a slab in our DFT code, with a search for lower electronic states, 11 runs (80 to 96 atoms): 40 to 166 s each on 16 vCPUs (AMD EPYC, Intel Xeon).", "rev-vdW-DF2 force constants of an adsorbate by finite differences in our DFT code, 10 runs (81 to 96 atoms): 98 to 343 s each on 16 vCPUs (AMD EPYC, Intel Xeon)."]}